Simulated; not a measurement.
{"formula": "K2ZnGeTe4", "space_group": "I-42m", "property": "effective masses", "method": {"name": "r²SCAN+rVV10 without spin–orbit coupling or phonons, as the bare bands' conductivity masses, averaged over each edge's carriers at 300 K", "program": "The DFT code and BoltzTraP2 26.3.1", "known_error": "In our tests against HSE06 with spin–orbit coupling, r²SCAN's mean masses were 8% off for the electrons of 12 semiconductors and 13% off for the holes of nine, which were mostly too light."}, "notes": ["A carrier's mass is the harmonic mean over directions.", "The distance to the next band is the least at one k-point, among the states within 0.1 eV of the edge.", "Spin–orbit coupling on its heavy atoms can change the masses markedly.", "Coordinates of k are in the reciprocal axes of the conventional cell.", "The remaining notes are on the crystal's structure and ground state.", "Without spin–orbit coupling, a narrow gap in r²SCAN+rVV10 of a compound of Sb, Te, Hg or Tl can be too wide as well as too narrow.", "With spin–orbit coupling a gap in r²SCAN+rVV10 is usually too narrow, so it needn't be nearer the real one than the gap without."], "caution": "Some of these results are doubtful; see the notes after them.", "values": {"electron_mass_mₑ": 0.32, "electron_masses_by_direction_mₑ": {"in the ab plane": 0.31, "along c": 0.32}, "electron_density_of_states_mass_mₑ": 0.31, "effective_density_of_conduction_states_at_300_K_per_cm3": 4.3e+18, "conduction_bottom_at": "zone-boundary point k = (1, 0, 0)", "distance_to_the_next_conduction_band_eV": 2.76, "hole_mass_mₑ": 0.65, "hole_masses_by_direction_mₑ": {"in the ab plane": 0.58, "along c": 0.86}, "hole_density_of_states_mass_mₑ": 2.0, "effective_density_of_valence_states_at_300_K_per_cm3": 7.1e+19, "valence_top_at": "near k = (0.25, 0.25, 0)", "distance_to_the_next_valence_band_eV": 0.0}, "structure": {"cell": {"a": 8.5, "c": 6.942}, "sites": [["K", "4c", 0, 0.5, 0], ["Zn", "2a", 0, 0, 0], ["Ge", "2b", 0, 0, 0.5], ["Te", "8i", 0.1665, 0.1665, 0.2586]], "relaxed_in": "r²SCAN+rVV10", "starting_structure": "a calculated one, made by putting other elements into a structure from the Materials Project or the Crystallography Open Database and relaxing it with the learned potential PET-OMat"}, "ground_state": {"method": "r²SCAN+rVV10", "program": "dft", "energy_above_hull_meV_per_atom": 0, "magnetic_order": "none"}, "notes_on_the_results": {"notes": ["With spin–orbit coupling the valence top is at Γ, so the holes' masses may differ from these."]}, "run_times": {"this_property": ["r²SCAN+rVV10 single point with band energies, 2 runs (8 atoms, 5×5×5 k-mesh): 15 s (bands at 1 k-point) and 21 s (bands at 30 k-points) on 4 vCPUs (Intel Xeon).", "r²SCAN+rVV10 single point with band energies, 5 runs (8 atoms, 5×5×5 k-mesh): from 8 s (bands at 148 k-points) to 28 s (bands at 320 k-points) on 16 vCPUs, summing to 90 s.", "BoltzTraP2, band interpolation and Boltzmann transport (8 atoms, 4 bands, 632 irreducible k-points): 21 s on 4 vCPUs (AMD EPYC).", "Together these used 28 vCPU-minutes."]}}